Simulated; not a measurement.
{"material": "amorphous Zr₀.₇Si₀.₃O₂ on Si", "family": "amorphous oxides melted in DFT on cubic channels", "design": {"channel": "Si", "host": "Zr", "guest": "Si", "share": 0.3, "nitrogen": 0}, "what": "one periodic stack of amorphous Zr₀.₇Si₀.₃O₂ and Si(001), with two interfaces", "formula": "Zr28O96Si100", "method": "A stack is periodic, with two abrupt interfaces on Si(001), and has no native oxide, interlayer, hydrogen or fixed charge. The insulator has just enough extra anions to take the electrons of the faces' cut bonds. The insulator was first melted and quenched between the faces by the learned potential PET-MAD. It was melted again by Langevin dynamics in r²SCAN (420 eV, Γ point, steps of 3 fs, every mass set to 25 u), for 3.6 ps at 4500 K, and cooled over 8.1 ps. The channel was held as the potential had left it, and its outer three planes were freed below 1100 K. Then r²SCAN relaxed it for up to about eight steps at one k-point, with the channel's inner planes held, and lined up the two sides by the potentials at their atoms. The insulator's edges are medians over 6 cells of the glass alone, which PET-MAD quenched and r²SCAN relaxed. They are from PBE0 with 1/ε∞ of exact exchange, in one snapshot of PET-MAD's zero-point and 300 K vibrations. The channel's edges are HSE06's at r²SCAN's lattice, with the valence edge raised as spin–orbit coupling raises r²SCAN's. The code is our DFT code, but for the channel's lattice and spin–orbit shift and the glass's ε∞, which are VASP's.", "check_against_measurements": {"summary": "This method failed its check, on eight pairs whose measured values were already known, all by internal photoemission in one group. The insulator's conduction edge over the channel's valence edge was 0.46 eV off about its mean miss (root mean square), where 0.35 was asked. The same stacks gave about 0.6 without the DFT melt, and one value for every pair would give 0.22. The edge lay 0.4 eV too low on silicon, on average, with ZrO₂'s 0.9 eV too low, and 0.4 eV too high on Ge and GaAs. Barriers for holes weren't scored. The channel's gap, which the barrier for electrons subtracts, is unchecked, as are the density, the permittivity and the bonds.", "properties": {}}, "caveats": ["The channel's faces keep much of the shape that the potential gave them. In trials, about three quarters of silicon's bonds to the insulator outlasted the DFT melt, and a third of Ge's and GaAs's. A silica-rich glass may melt only in part, as half or more of a silica layer's bonds outlasted it too.", "A stack has a gap if r²SCAN gives it over 0.3 eV at its one k-point. The others are averaged in, and the mean is unsound if they are the majority.", "By our own rule, a cell is partly crystallised if its cations' strongest Bragg peak is over half a perfect crystal's. Glassy ones have 0.15 to 0.4 of it, and some lie between.", "The hybrid's gaps of these glasses can miss those of real films by about 2 eV either way. Silica's is 9.9 eV against a measured 8.9 (Afanas'ev and Stesmans, 2000)."], "against_photoemission": "This very pair wasn't compared. In the check's ZrO₂ on Si, the insulator's conduction edge over the channel's valence edge is 0.56 eV below the median of 3 series of measurements (whose values span 1.0 eV), and the barrier for holes is 0.21 eV above the median of 3 series of measurements (whose values span 0.6 eV). This design may miss by another amount.", "this_stack": {"electron_barrier_ev": 1.224, "hole_barrier_ev": 3.882, "r2scan_gap_at_one_k_point_ev": 1.233}, "mean_of_all_stacks": {"electron_barrier_ev": 1.53, "hole_barrier_ev": 3.577, "percent_with_a_gap": 100.0}, "partly_crystallised": false, "strongest_bragg_peak_of_the_cations": 0.241, "mean_atom_of_the_channel_faces": {"bonds_to_insulator_anions": 2.0, "bonds_to_insulator_cations": 0.0, "bonds_along_the_face": 0.0, "share_with_under_four_bonds": 0.0}, "largest_force_left_ev_angstrom": 0.044, "without_the_dft_melt": {"electron_barrier_ev": null, "hole_barrier_ev": null, "why_null": "On silicon, melts by this potential put the conduction edges of Al₂O₃, AlN and ZrO₂ 0.9 to 1.7 eV below those from internal photoemission, so such melts' barriers are left null where the cations are mostly Al or mostly Zr."}, "share_of_face_bonds_that_outlasted_the_dft_melt": 0.94, "share_of_insulator_bonds_that_outlasted_it": 0.19, "oxygen_oxygen_bonds": 0, "structure_from_learned_potential": {"lattice_angstrom": [[10.88, 0.0, 0.0], [0.0, 10.88, 0.0], [0.0, 0.0, 32.937]], "sites_fractional": [["Si", 0.9708, 0.976, 0.4179], ["Si", 0.2723, 0.2691, 0.4128], ["Si", 0.0144, 0.5276, 0.4109], ["Si", 0.2279, 0.7247, 0.4158], ["Si", 0.5263, 0.025, 0.4106], ["Si", 0.7192, 0.2422, 0.416], ["Si", 0.4785, 0.4751, 0.413], ["Si", 0.7754, 0.762, 0.4132], ["Si", 0.124, 0.3759, 0.3736], ["Si", 0.3788, 0.1286, 0.3709], ["Si", 0.1235, 0.8762, 0.376], ["Si", 0.373, 0.624, 0.3735], ["Si", 0.6224, 0.3763, 0.3704], ["Si", 0.8717, 0.1293, 0.3772], ["Si", 0.6309, 0.8742, 0.3731], ["Si", 0.8826, 0.6349, 0.3677], ["Si", 0.9989, 0.2486, 0.3328], ["Si", 0.2489, 0.0003, 0.3324], ["Si", 0.0071, 0.7584, 0.329], ["Si", 0.2493, 0.4993, 0.3309], ["Si", 0.5004, 0.2515, 0.3288], ["Si", 0.7533, 0.0024, 0.3317], ["Si", 0.5008, 0.75, 0.3322], ["Si", 0.7515, 0.5033, 0.3306], ["Si", 0.125, 0.125, 0.289], ["Si", 0.375, 0.375, 0.289], ["Si", 0.125, 0.625, 0.289], ["Si", 0.375, 0.875, 0.289], ["Si", 0.625, 0.125, 0.289], ["Si", 0.875, 0.375, 0.289], ["Si", 0.625, 0.625, 0.289], ["Si", 0.875, 0.875, 0.289], ["Si", 0.0, 0.0, 0.2477], ["Si", 0.25, 0.25, 0.2477], ["Si", 0.0, 0.5, 0.2477], ["Si", 0.25, 0.75, 0.2477], ["Si", 0.5, 0.0, 0.2477], ["Si", 0.75, 0.25, 0.2477], ["Si", 0.5, 0.5, 0.2477], ["Si", 0.75, 0.75, 0.2477], ["Si", 0.125, 0.375, 0.2064], ["Si", 0.375, 0.125, 0.2064], ["Si", 0.125, 0.875, 0.2064], ["Si", 0.375, 0.625, 0.2064], ["Si", 0.625, 0.375, 0.2064], ["Si", 0.875, 0.125, 0.2064], ["Si", 0.625, 0.875, 0.2064], ["Si", 0.875, 0.625, 0.2064], ["Si", 0.0, 0.25, 0.1652], ["Si", 0.25, 0.0, 0.1652], ["Si", 0.0, 0.75, 0.1652], ["Si", 0.25, 0.5, 0.1652], ["Si", 0.5, 0.25, 0.1652], ["Si", 0.75, 0.0, 0.1652], ["Si", 0.5, 0.75, 0.1652], ["Si", 0.75, 0.5, 0.1652], ["Si", 0.125, 0.125, 0.1239], ["Si", 0.375, 0.375, 0.1239], ["Si", 0.125, 0.625, 0.1239], ["Si", 0.375, 0.875, 0.1239], ["Si", 0.625, 0.125, 0.1239], ["Si", 0.875, 0.375, 0.1239], ["Si", 0.625, 0.625, 0.1239], ["Si", 0.875, 0.875, 0.1239], ["Si", 0.9932, 0.0087, 0.082], ["Si", 0.2464, 0.2481, 0.0818], ["Si", 0.0013, 0.5008, 0.0806], ["Si", 0.2421, 0.7546, 0.0827], ["Si", 0.503, 0.9972, 0.0825], ["Si", 0.7456, 0.2504, 0.0828], ["Si", 0.4986, 0.5034, 0.0844], ["Si", 0.7498, 0.7462, 0.0818], ["Si", 0.1167, 0.3654, 0.0382], ["Si", 0.3788, 0.1242, 0.0427], ["Si", 0.1202, 0.8874, 0.0416], ["Si", 0.365, 0.6192, 0.0448], ["Si", 0.6212, 0.3796, 0.0436], ["Si", 0.859, 0.1235, 0.0388], ["Si", 0.6154, 0.8604, 0.0402], ["Si", 0.8791, 0.6304, 0.0384], ["Si", 0.9554, 0.2739, 0.9972], ["Si", 0.27, 0.9881, 0.0011], ["Si", 0.9831, 0.7846, 0.9984], ["Si", 0.2711, 0.4708, 0.0027], ["Si", 0.4826, 0.2698, 0.0025], ["Si", 0.752, 0.968, 0.9995], ["Si", 0.4573, 0.7593, 0.0003], ["Si", 0.757, 0.4895, 0.0017], ["O", 0.7192, 0.1657, 0.9064], ["Zr", 0.5068, 0.0482, 0.6742], ["O", 0.4789, 0.5627, 0.6822], ["O", 0.4797, 0.9961, 0.5392], ["O", 0.9985, 0.0478, 0.5477], ["O", 0.7666, 0.9901, 0.6051], ["Si", 0.6017, 0.3845, 0.5814], ["Zr", 0.1566, 0.0184, 0.6644], ["O", 0.5767, 0.8635, 0.6962], ["O", 0.352, 0.8634, 0.9888], ["O", 0.9372, 0.0522, 0.6652], ["O", 0.3168, 0.0153, 0.695], ["O", 0.0581, 0.6285, 0.5345], ["O", 0.5367, 0.5179, 0.457], ["Zr", 0.2911, 0.0429, 0.9005], ["O", 0.1435, 0.406, 0.8593], ["Zr", 0.4473, 0.5554, 0.5123], ["O", 0.0467, 0.0577, 0.7973], ["O", 0.442, 0.5827, 0.7672], ["O", 0.1837, 0.8805, 0.7695], ["O", 0.6775, 0.1106, 0.6785], ["Si", 0.8134, 0.6267, 0.8594], ["Zr", 0.1344, 0.1356, 0.5015], ["O", 0.2485, 0.9746, 0.52], ["O", 0.1014, 0.1095, 0.8884], ["O", 0.5589, 0.7792, 0.7808], ["O", 0.1665, 0.1916, 0.7039], ["O", 0.9785, 0.2192, 0.9526], ["O", 0.5759, 0.4611, 0.5392], ["O", 0.1032, 0.8491, 0.6911], ["O", 0.0242, 0.2669, 0.5196], ["O", 0.2479, 0.2178, 0.7873], ["O", 0.6638, 0.5837, 0.8683], ["O", 0.0789, 0.5991, 0.8144], ["Si", 0.0606, 0.5327, 0.8579], ["O", 0.4055, 0.4213, 0.8177], ["Si", 0.1293, 0.2901, 0.6681], ["O", 0.8267, 0.5465, 0.5268], ["O", 0.7176, 0.046, 0.8116], ["O", 0.3157, 0.7591, 0.7168], ["Zr", 0.7612, 0.501, 0.4737], ["O", 0.1282, 0.1873, 0.6305], ["Zr", 0.1538, 0.5393, 0.5747], ["O", 0.8656, 0.875, 0.9874], ["O", 0.4871, 0.0508, 0.614], ["O", 0.0115, 0.0204, 0.4644], ["O", 0.2997, 0.5043, 0.5411], ["O", 0.3721, 0.3752, 0.4272], ["Zr", 0.0151, 0.221, 0.5787], ["O", 0.866, 0.8718, 0.4347], ["O", 0.0399, 0.4062, 0.5931], ["O", 0.7356, 0.0254, 0.5187], ["O", 0.4676, 0.9629, 0.4503], ["O", 0.2252, 0.8612, 0.9052], ["Zr", 0.634, 0.0636, 0.5686], ["O", 0.8147, 0.837, 0.6663], ["O", 0.4808, 0.0534, 0.9088], ["Si", 0.0865, 0.5529, 0.7682], ["Zr", 0.873, 0.1254, 0.7945], ["Si", 0.6029, 0.1091, 0.9314], ["O", 0.8737, 0.7843, 0.5345], ["O", 0.7863, 0.6719, 0.8133], ["Si", 0.3609, 0.4561, 0.7717], ["O", 0.242, 0.0595, 0.9593], ["O", 0.7397, 0.3222, 0.4568], ["Zr", 0.8914, 0.9498, 0.5122], ["Zr", 0.9075, 0.1491, 0.9022], ["O", 0.0963, 0.6707, 0.7381], ["Zr", 0.4163, 0.3963, 0.667], ["Si", 0.7239, 0.8244, 0.7048], ["Zr", 0.3901, 0.8792, 0.4956], ["O", 0.7636, 0.388, 0.6829], ["O", 0.491, 0.0674, 0.7488], ["Si", 0.1364, 0.9417, 0.8118], ["O", 0.7638, 0.9165, 0.7411], ["Zr", 0.8103, 0.5122, 0.7245], ["O", 0.6815, 0.4853, 0.7689], ["Zr", 0.8768, 0.4456, 0.6289], ["Zr", 0.3322, 0.1741, 0.7375], ["Zr", 0.2571, 0.6897, 0.9255], ["Zr", 0.3455, 0.4032, 0.8736], ["Zr", 0.3265, 0.0494, 0.5735], ["O", 0.1624, 0.646, 0.6236], ["O", 0.2153, 0.4787, 0.7654], ["O", 0.8569, 0.7291, 0.8905], ["O", 0.1223, 0.6219, 0.4268], ["O", 0.8533, 0.2064, 0.7431], ["O", 0.7336, 0.67, 0.4491], ["O", 0.6264, 0.2418, 0.5686], ["O", 0.8598, 0.3875, 0.9886], ["O", 0.4367, 0.2171, 0.6806], ["O", 0.3778, 0.3715, 0.9883], ["O", 0.9934, 0.3414, 0.6755], ["Si", 0.9151, 0.6481, 0.5477], ["O", 0.6826, 0.5399, 0.9621], ["O", 0.1118, 0.6328, 0.8903], ["O", 0.2207, 0.2013, 0.4529], ["O", 0.2342, 0.3928, 0.6599], ["O", 0.2208, 0.1875, 0.5559], ["O", 0.4957, 0.3988, 0.9072], ["O", 0.5523, 0.2122, 0.9639], ["O", 0.9358, 0.2235, 0.842], ["O", 0.2884, 0.7699, 0.4578], ["O", 0.4639, 0.7292, 0.5213], ["O", 0.7069, 0.6808, 0.7176], ["Zr", 0.6128, 0.9564, 0.7739], ["O", 0.9188, 0.6248, 0.5976], ["O", 0.6694, 0.0036, 0.9603], ["Zr", 0.0154, 0.7165, 0.6477], ["O", 0.0587, 0.7606, 0.9564], ["Zr", 0.4826, 0.6983, 0.7192], ["O", 0.0548, 0.8529, 0.8392], ["O", 0.7162, 0.452, 0.6025], ["O", 0.3974, 0.3598, 0.7363], ["O", 0.483, 0.388, 0.6115], ["O", 0.9873, 0.8756, 0.6179], ["Zr", 0.1415, 0.2028, 0.838], ["Si", 0.8704, 0.9479, 0.6365], ["Si", 0.1783, 0.7924, 0.7303], ["O", 0.6243, 0.1293, 0.426], ["O", 0.911, 0.5844, 0.6746], ["O", 0.2307, 0.544, 0.9623], ["O", 0.8672, 0.2521, 0.6155], ["O", 0.9641, 0.48, 0.7557], ["O", 0.4628, 0.6933, 0.9548], ["O", 0.3729, 0.5962, 0.8886], ["O", 0.9116, 0.5122, 0.8629], ["Zr", 0.0094, 0.8304, 0.8976], ["O", 0.9246, 0.4895, 0.4477], ["O", 0.9062, 0.9737, 0.9071], ["Zr", 0.5543, 0.5603, 0.9199], ["Zr", 0.8304, 0.2068, 0.6822], ["Zr", 0.6146, 0.6079, 0.8034], ["O", 0.3024, 0.2262, 0.8752], ["O", 0.2467, 0.0125, 0.8355], ["O", 0.2377, 0.9603, 0.6154]]}, "structure_after_r2scan_melt": {"lattice_angstrom": [[10.88, 0.0, 0.0], [0.0, 10.88, 0.0], [0.0, 0.0, 32.937]], "sites_fractional": [["Si", 0.9686, 0.9773, 0.4162], ["Si", 0.2807, 0.2635, 0.4122], ["Si", 0.0046, 0.5209, 0.4166], ["Si", 0.2195, 0.718, 0.4115], ["Si", 0.5114, 0.0293, 0.4067], ["Si", 0.7226, 0.2276, 0.4129], ["Si", 0.467, 0.4804, 0.4122], ["Si", 0.7631, 0.7722, 0.4134], ["Si", 0.118, 0.3706, 0.3775], ["Si", 0.3746, 0.132, 0.365], ["Si", 0.1205, 0.8758, 0.3749], ["Si", 0.3643, 0.6193, 0.3692], ["Si", 0.621, 0.3797, 0.3737], ["Si", 0.8703, 0.1207, 0.3739], ["Si", 0.6181, 0.8722, 0.3724], ["Si", 0.8713, 0.6259, 0.3726], ["Si", 0.9998, 0.2481, 0.3332], ["Si", 0.2459, 0.9966, 0.3309], ["Si", 0.9981, 0.7533, 0.3308], ["Si", 0.2395, 0.4924, 0.3311], ["Si", 0.504, 0.2556, 0.3275], ["Si", 0.7465, 0.9955, 0.3313], ["Si", 0.497, 0.7456, 0.3301], ["Si", 0.7492, 0.4991, 0.3318], ["Si", 0.125, 0.125, 0.289], ["Si", 0.375, 0.375, 0.289], ["Si", 0.125, 0.625, 0.289], ["Si", 0.375, 0.875, 0.289], ["Si", 0.625, 0.125, 0.289], ["Si", 0.875, 0.375, 0.289], ["Si", 0.625, 0.625, 0.289], ["Si", 0.875, 0.875, 0.289], ["Si", 0.0, 0.0, 0.2477], ["Si", 0.25, 0.25, 0.2477], ["Si", 0.0, 0.5, 0.2477], ["Si", 0.25, 0.75, 0.2477], ["Si", 0.5, 0.0, 0.2477], ["Si", 0.75, 0.25, 0.2477], ["Si", 0.5, 0.5, 0.2477], ["Si", 0.75, 0.75, 0.2477], ["Si", 0.125, 0.375, 0.2064], ["Si", 0.375, 0.125, 0.2064], ["Si", 0.125, 0.875, 0.2064], ["Si", 0.375, 0.625, 0.2064], ["Si", 0.625, 0.375, 0.2064], ["Si", 0.875, 0.125, 0.2064], ["Si", 0.625, 0.875, 0.2064], ["Si", 0.875, 0.625, 0.2064], ["Si", 0.0, 0.25, 0.1652], ["Si", 0.25, 0.0, 0.1652], ["Si", 0.0, 0.75, 0.1652], ["Si", 0.25, 0.5, 0.1652], ["Si", 0.5, 0.25, 0.1652], ["Si", 0.75, 0.0, 0.1652], ["Si", 0.5, 0.75, 0.1652], ["Si", 0.75, 0.5, 0.1652], ["Si", 0.125, 0.125, 0.1239], ["Si", 0.375, 0.375, 0.1239], ["Si", 0.125, 0.625, 0.1239], ["Si", 0.375, 0.875, 0.1239], ["Si", 0.625, 0.125, 0.1239], ["Si", 0.875, 0.375, 0.1239], ["Si", 0.625, 0.625, 0.1239], ["Si", 0.875, 0.875, 0.1239], ["Si", 0.0024, 0.9982, 0.0824], ["Si", 0.2481, 0.2496, 0.0831], ["Si", 0.9995, 0.5011, 0.0818], ["Si", 0.2489, 0.7498, 0.0799], ["Si", 0.4971, 0.0075, 0.0839], ["Si", 0.7499, 0.2467, 0.0809], ["Si", 0.5062, 0.4997, 0.0819], ["Si", 0.7479, 0.7504, 0.0824], ["Si", 0.1293, 0.3806, 0.0412], ["Si", 0.37, 0.125, 0.0416], ["Si", 0.1244, 0.8782, 0.0365], ["Si", 0.3842, 0.627, 0.0399], ["Si", 0.6247, 0.3721, 0.0382], ["Si", 0.8846, 0.1261, 0.0397], ["Si", 0.6255, 0.8858, 0.0452], ["Si", 0.8743, 0.6261, 0.0388], ["Si", 0.9916, 0.2715, 0.0005], ["Si", 0.2769, 0.9852, 0.9971], ["Si", 0.9773, 0.7703, 0.9965], ["Si", 0.2828, 0.4819, 0.0009], ["Si", 0.4753, 0.2658, 0.0008], ["Si", 0.7716, 0.9816, 0.0028], ["Si", 0.4858, 0.7803, 0.0037], ["Si", 0.7788, 0.4741, 0.9969], ["O", 0.9791, 0.2477, 0.8781], ["Zr", 0.4824, 0.9112, 0.6859], ["O", 0.2937, 0.9245, 0.6638], ["O", 0.1891, 0.3879, 0.577], ["O", 0.8109, 0.7814, 0.6113], ["O", 0.5449, 0.8151, 0.6345], ["Si", 0.3389, 0.0658, 0.4759], ["Zr", 0.7327, 0.1856, 0.6685], ["O", 0.8635, 0.6091, 0.7055], ["O", 0.3807, 0.8774, 0.9876], ["O", 0.3056, 0.992, 0.5853], ["O", 0.0604, 0.087, 0.8134], ["O", 0.1816, 0.6162, 0.5234], ["O", 0.5095, 0.556, 0.4526], ["Zr", 0.5939, 0.1091, 0.913], ["O", 0.4317, 0.6565, 0.8279], ["Zr", 0.054, 0.5583, 0.5601], ["O", 0.8153, 0.7321, 0.7799], ["O", 0.2065, 0.675, 0.802], ["O", 0.2502, 0.2338, 0.8748], ["O", 0.7359, 0.1417, 0.7299], ["Si", 0.9055, 0.8494, 0.7789], ["Zr", 0.0693, 0.0111, 0.518], ["O", 0.1243, 0.8476, 0.55], ["O", 0.6626, 0.479, 0.7908], ["O", 0.5656, 0.3231, 0.7305], ["O", 0.4309, 0.3533, 0.8321], ["O", 0.0571, 0.2256, 0.9595], ["O", 0.2429, 0.9658, 0.4951], ["O", 0.855, 0.0513, 0.8565], ["O", 0.679, 0.4958, 0.516], ["O", 0.2614, 0.7412, 0.8777], ["O", 0.7695, 0.6971, 0.9001], ["O", 0.1072, 0.5153, 0.8776], ["Si", 0.7458, 0.5506, 0.9026], ["O", 0.8903, 0.6352, 0.5503], ["Si", 0.9525, 0.326, 0.7151], ["O", 0.4431, 0.7274, 0.5264], ["O", 0.2592, 0.2479, 0.7183], ["O", 0.6162, 0.1168, 0.7918], ["Zr", 0.5949, 0.6465, 0.4949], ["O", 0.5917, 0.015, 0.5771], ["Zr", 0.8222, 0.3925, 0.4991], ["O", 0.857, 0.8624, 0.9843], ["O", 0.0197, 0.2061, 0.7316], ["O", 0.0059, 0.0221, 0.463], ["O", 0.296, 0.7321, 0.5962], ["O", 0.3718, 0.3737, 0.4286], ["Zr", 0.474, 0.7027, 0.5885], ["O", 0.8686, 0.8701, 0.4263], ["O", 0.8809, 0.2915, 0.6735], ["O", 0.431, 0.9872, 0.4467], ["O", 0.2619, 0.1694, 0.451], ["O", 0.8127, 0.9647, 0.7714], ["Zr", 0.4368, 0.1109, 0.5723], ["O", 0.841, 0.0742, 0.6312], ["O", 0.8203, 0.2803, 0.823], ["Si", 0.9912, 0.9948, 0.8448], ["Zr", 0.1635, 0.5315, 0.769], ["Si", 0.8417, 0.198, 0.8641], ["O", 0.6535, 0.7199, 0.5573], ["O", 0.0145, 0.844, 0.7455], ["Si", 0.3077, 0.7409, 0.8314], ["O", 0.2391, 0.0497, 0.954], ["O", 0.7674, 0.2806, 0.4569], ["Zr", 0.7009, 0.9288, 0.6145], ["Zr", 0.5261, 0.5049, 0.8321], ["O", 0.5791, 0.9349, 0.7437], ["Zr", 0.3528, 0.3857, 0.6072], ["Si", 0.6856, 0.0275, 0.7594], ["Zr", 0.2665, 0.7713, 0.5124], ["O", 0.9701, 0.02, 0.571], ["O", 0.3697, 0.8379, 0.7306], ["Si", 0.9788, 0.0984, 0.6121], ["O", 0.3406, 0.8799, 0.8138], ["Zr", 0.6916, 0.2853, 0.7738], ["O", 0.8384, 0.3694, 0.7447], ["Zr", 0.0226, 0.6117, 0.6773], ["Zr", 0.8222, 0.5619, 0.7628], ["Zr", 0.1569, 0.6445, 0.916], ["Zr", 0.3973, 0.3707, 0.7163], ["Zr", 0.2597, 0.1124, 0.6762], ["O", 0.4273, 0.0783, 0.7029], ["O", 0.0062, 0.2418, 0.6001], ["O", 0.214, 0.0189, 0.7405], ["O", 0.1151, 0.6186, 0.4265], ["O", 0.1254, 0.3558, 0.7987], ["O", 0.7072, 0.7278, 0.4575], ["O", 0.4184, 0.1154, 0.5136], ["O", 0.887, 0.372, 0.9878], ["O", 0.9721, 0.5347, 0.7948], ["O", 0.3752, 0.3714, 0.9868], ["O", 0.0508, 0.4419, 0.7123], ["Si", 0.778, 0.6675, 0.5809], ["O", 0.7385, 0.5163, 0.9514], ["O", 0.8512, 0.4815, 0.8767], ["O", 0.7659, 0.2983, 0.5505], ["O", 0.337, 0.2063, 0.6295], ["O", 0.4809, 0.5242, 0.5912], ["O", 0.6142, 0.5171, 0.8825], ["O", 0.5202, 0.1951, 0.9604], ["O", 0.4755, 0.1476, 0.869], ["O", 0.2859, 0.7566, 0.4537], ["O", 0.1297, 0.1803, 0.5328], ["O", 0.1608, 0.6474, 0.7201], ["Zr", 0.1778, 0.8365, 0.7162], ["O", 0.7361, 0.5451, 0.6039], ["O", 0.7069, 0.0104, 0.9588], ["Zr", 0.1469, 0.1857, 0.7747], ["O", 0.0331, 0.7239, 0.9525], ["Zr", 0.1859, 0.8753, 0.6097], ["O", 0.3341, 0.1564, 0.8006], ["O", 0.4747, 0.3003, 0.5708], ["O", 0.3371, 0.4824, 0.7571], ["O", 0.6353, 0.2909, 0.6335], ["O", 0.6443, 0.0085, 0.6661], ["Zr", 0.9926, 0.4162, 0.8463], ["Si", 0.0813, 0.292, 0.5613], ["Si", 0.3699, 0.2229, 0.8452], ["O", 0.6177, 0.1227, 0.4237], ["O", 0.0934, 0.0509, 0.6403], ["O", 0.2373, 0.5482, 0.9587], ["O", 0.9963, 0.3914, 0.5364], ["O", 0.0911, 0.7932, 0.6619], ["O", 0.568, 0.7427, 0.9638], ["O", 0.5927, 0.9287, 0.8954], ["O", 0.9694, 0.8629, 0.8231], ["Zr", 0.1391, 0.1443, 0.9134], ["O", 0.9376, 0.477, 0.4585], ["O", 0.73, 0.2141, 0.8961], ["Zr", 0.6883, 0.8316, 0.931], ["Zr", 0.6499, 0.3923, 0.5825], ["Zr", 0.3925, 0.9903, 0.7708], ["O", 0.368, 0.4475, 0.663], ["O", 0.069, 0.9929, 0.8869], ["O", 0.0503, 0.5664, 0.6202]]}, "structure_after_r2scan": {"lattice_angstrom": [[10.88, 0.0, 0.0], [0.0, 10.88, 0.0], [0.0, 0.0, 32.937]], "sites_fractional": [["Si", 0.9748, 0.9733, 0.4185], ["Si", 0.2839, 0.2564, 0.4116], ["Si", 0.0075, 0.5153, 0.4164], ["Si", 0.2224, 0.7137, 0.4119], ["Si", 0.5187, 0.0243, 0.4065], ["Si", 0.7256, 0.2248, 0.413], ["Si", 0.4703, 0.4769, 0.4127], ["Si", 0.7667, 0.7679, 0.4122], ["Si", 0.1205, 0.3654, 0.3779], ["Si", 0.3805, 0.1282, 0.3653], ["Si", 0.124, 0.8743, 0.376], ["Si", 0.3674, 0.6163, 0.3705], ["Si", 0.6245, 0.3761, 0.3739], ["Si", 0.8756, 0.1202, 0.3751], ["Si", 0.6226, 0.8702, 0.3716], ["Si", 0.8735, 0.6223, 0.3725], ["Si", 0.9989, 0.2468, 0.3326], ["Si", 0.2464, 0.9965, 0.3309], ["Si", 0.9998, 0.751, 0.3314], ["Si", 0.2418, 0.4903, 0.331], ["Si", 0.5059, 0.2564, 0.3282], ["Si", 0.75, 0.9984, 0.3309], ["Si", 0.4957, 0.7458, 0.3308], ["Si", 0.7486, 0.4993, 0.3311], ["Si", 0.125, 0.125, 0.289], ["Si", 0.375, 0.375, 0.289], ["Si", 0.125, 0.625, 0.289], ["Si", 0.375, 0.875, 0.289], ["Si", 0.625, 0.125, 0.289], ["Si", 0.875, 0.375, 0.289], ["Si", 0.625, 0.625, 0.289], ["Si", 0.875, 0.875, 0.289], ["Si", 0.0, 0.0, 0.2477], ["Si", 0.25, 0.25, 0.2477], ["Si", 0.0, 0.5, 0.2477], ["Si", 0.25, 0.75, 0.2477], ["Si", 0.5, 0.0, 0.2477], ["Si", 0.75, 0.25, 0.2477], ["Si", 0.5, 0.5, 0.2477], ["Si", 0.75, 0.75, 0.2477], ["Si", 0.125, 0.375, 0.2064], ["Si", 0.375, 0.125, 0.2064], ["Si", 0.125, 0.875, 0.2064], ["Si", 0.375, 0.625, 0.2064], ["Si", 0.625, 0.375, 0.2064], ["Si", 0.875, 0.125, 0.2064], ["Si", 0.625, 0.875, 0.2064], ["Si", 0.875, 0.625, 0.2064], ["Si", 0.0, 0.25, 0.1652], ["Si", 0.25, 0.0, 0.1652], ["Si", 0.0, 0.75, 0.1652], ["Si", 0.25, 0.5, 0.1652], ["Si", 0.5, 0.25, 0.1652], ["Si", 0.75, 0.0, 0.1652], ["Si", 0.5, 0.75, 0.1652], ["Si", 0.75, 0.5, 0.1652], ["Si", 0.125, 0.125, 0.1239], ["Si", 0.375, 0.375, 0.1239], ["Si", 0.125, 0.625, 0.1239], ["Si", 0.375, 0.875, 0.1239], ["Si", 0.625, 0.125, 0.1239], ["Si", 0.875, 0.375, 0.1239], ["Si", 0.625, 0.625, 0.1239], ["Si", 0.875, 0.875, 0.1239], ["Si", 0.0033, 0.9996, 0.0819], ["Si", 0.2473, 0.2511, 0.0823], ["Si", 0.0004, 0.5031, 0.0815], ["Si", 0.247, 0.7509, 0.0807], ["Si", 0.4975, 0.0058, 0.0837], ["Si", 0.7487, 0.2493, 0.0813], ["Si", 0.5045, 0.5002, 0.0817], ["Si", 0.7502, 0.7472, 0.0823], ["Si", 0.1301, 0.3825, 0.0401], ["Si", 0.3722, 0.1267, 0.0411], ["Si", 0.1234, 0.879, 0.0368], ["Si", 0.3819, 0.6289, 0.0409], ["Si", 0.6261, 0.3743, 0.0381], ["Si", 0.8833, 0.129, 0.0407], ["Si", 0.6257, 0.8818, 0.0448], ["Si", 0.8736, 0.6242, 0.0383], ["Si", 0.9892, 0.2741, 1.0], ["Si", 0.2743, 0.9861, 0.997], ["Si", 0.975, 0.7709, 0.9971], ["Si", 0.2815, 0.4848, 0.9998], ["Si", 0.4756, 0.2681, 0.9997], ["Si", 0.7713, 0.9837, 0.004], ["Si", 0.4839, 0.7818, 0.0025], ["Si", 0.7753, 0.4737, 0.9967], ["O", 0.983, 0.256, 0.8767], ["Zr", 0.4843, 0.9139, 0.6873], ["O", 0.3015, 0.9302, 0.6616], ["O", 0.1908, 0.381, 0.5774], ["O", 0.8211, 0.7755, 0.6133], ["O", 0.5512, 0.8066, 0.6365], ["Si", 0.3498, 0.0619, 0.4756], ["Zr", 0.7426, 0.1828, 0.6663], ["O", 0.8656, 0.6229, 0.7036], ["O", 0.3766, 0.8779, 0.9871], ["O", 0.2853, 0.0114, 0.5803], ["O", 0.0718, 0.0902, 0.8123], ["O", 0.203, 0.597, 0.525], ["O", 0.5136, 0.5457, 0.4544], ["Zr", 0.5994, 0.1148, 0.9122], ["O", 0.4303, 0.6674, 0.8299], ["Zr", 0.0619, 0.5602, 0.5592], ["O", 0.8134, 0.7478, 0.7773], ["O", 0.2025, 0.684, 0.804], ["O", 0.2525, 0.2313, 0.8741], ["O", 0.7228, 0.1557, 0.7275], ["Si", 0.9064, 0.863, 0.7765], ["Zr", 0.0916, 0.0032, 0.5199], ["O", 0.1269, 0.8285, 0.5455], ["O", 0.6654, 0.495, 0.7902], ["O", 0.5546, 0.3422, 0.7353], ["O", 0.4352, 0.3595, 0.8343], ["O", 0.0488, 0.2214, 0.9587], ["O", 0.2566, 0.9609, 0.4961], ["O", 0.8585, 0.0653, 0.8503], ["O", 0.688, 0.4935, 0.5174], ["O", 0.2569, 0.7522, 0.8795], ["O", 0.7731, 0.7035, 0.9032], ["O", 0.1069, 0.5236, 0.8782], ["Si", 0.7458, 0.557, 0.9044], ["O", 0.9012, 0.6432, 0.549], ["Si", 0.9522, 0.3354, 0.7138], ["O", 0.4575, 0.7258, 0.5252], ["O", 0.2611, 0.2603, 0.7186], ["O", 0.6312, 0.1332, 0.7946], ["Zr", 0.6041, 0.6417, 0.4946], ["O", 0.5834, 0.0058, 0.5814], ["Zr", 0.8295, 0.3851, 0.4995], ["O", 0.8556, 0.8642, 0.984], ["O", 0.0141, 0.2198, 0.7359], ["O", 0.0115, 0.0078, 0.4659], ["O", 0.3108, 0.7529, 0.5914], ["O", 0.3756, 0.367, 0.4269], ["Zr", 0.4853, 0.7035, 0.5878], ["O", 0.8698, 0.8686, 0.4255], ["O", 0.8913, 0.2873, 0.6719], ["O", 0.4401, 0.9822, 0.4468], ["O", 0.2677, 0.1639, 0.4515], ["O", 0.8164, 0.9791, 0.7675], ["Zr", 0.4376, 0.1125, 0.572], ["O", 0.8474, 0.0657, 0.6285], ["O", 0.8243, 0.2987, 0.822], ["Si", 0.9938, 0.0044, 0.8431], ["Zr", 0.1565, 0.5446, 0.7696], ["Si", 0.845, 0.2096, 0.8617], ["O", 0.6649, 0.7219, 0.5584], ["O", 0.0148, 0.8577, 0.7428], ["Si", 0.3054, 0.7494, 0.833], ["O", 0.2354, 0.0466, 0.9537], ["O", 0.7735, 0.2743, 0.4571], ["Zr", 0.7022, 0.9183, 0.6166], ["Zr", 0.525, 0.5165, 0.8315], ["O", 0.5746, 0.9487, 0.7477], ["Zr", 0.3571, 0.387, 0.607], ["Si", 0.6865, 0.0431, 0.7598], ["Zr", 0.2759, 0.7569, 0.5136], ["O", 0.0231, 0.9928, 0.5815], ["O", 0.3684, 0.8412, 0.7307], ["Si", 0.9924, 0.0929, 0.6169], ["O", 0.337, 0.8867, 0.8148], ["Zr", 0.6922, 0.3011, 0.7733], ["O", 0.8328, 0.3838, 0.7409], ["Zr", 0.0246, 0.6209, 0.6756], ["Zr", 0.82, 0.5769, 0.7607], ["Zr", 0.1555, 0.6496, 0.9166], ["Zr", 0.3921, 0.3903, 0.7174], ["Zr", 0.2673, 0.1211, 0.6771], ["O", 0.4333, 0.0825, 0.7028], ["O", 0.0097, 0.2308, 0.5995], ["O", 0.2215, 0.0279, 0.7396], ["O", 0.1134, 0.6187, 0.4262], ["O", 0.1309, 0.369, 0.7992], ["O", 0.7096, 0.723, 0.4559], ["O", 0.4247, 0.12, 0.513], ["O", 0.8823, 0.3724, 0.9873], ["O", 0.9691, 0.5424, 0.7937], ["O", 0.375, 0.3739, 0.9865], ["O", 0.0488, 0.4509, 0.7099], ["Si", 0.7897, 0.6653, 0.5811], ["O", 0.7305, 0.5168, 0.9518], ["O", 0.8535, 0.4889, 0.8798], ["O", 0.769, 0.2912, 0.5496], ["O", 0.344, 0.2078, 0.6284], ["O", 0.4852, 0.5242, 0.5901], ["O", 0.6157, 0.5284, 0.8815], ["O", 0.5215, 0.202, 0.9586], ["O", 0.4762, 0.1456, 0.8691], ["O", 0.2863, 0.7502, 0.4547], ["O", 0.1196, 0.1819, 0.5305], ["O", 0.1571, 0.66, 0.7191], ["Zr", 0.1772, 0.8483, 0.7136], ["O", 0.7508, 0.5364, 0.6018], ["O", 0.7082, 0.0186, 0.9602], ["Zr", 0.1524, 0.1992, 0.7743], ["O", 0.0303, 0.7243, 0.9537], ["Zr", 0.183, 0.8837, 0.6073], ["O", 0.3384, 0.1609, 0.801], ["O", 0.4822, 0.2972, 0.571], ["O", 0.3319, 0.4975, 0.7594], ["O", 0.645, 0.2913, 0.6336], ["O", 0.6518, 0.0022, 0.6674], ["Zr", 0.9906, 0.4263, 0.8466], ["Si", 0.0818, 0.2892, 0.5611], ["Si", 0.3751, 0.2257, 0.8461], ["O", 0.6211, 0.1212, 0.4239], ["O", 0.0975, 0.0639, 0.6509], ["O", 0.2399, 0.5522, 0.9577], ["O", 0.9945, 0.3918, 0.5384], ["O", 0.0968, 0.7987, 0.6591], ["O", 0.5609, 0.7428, 0.9619], ["O", 0.6073, 0.9363, 0.8953], ["O", 0.969, 0.8737, 0.8213], ["Zr", 0.1387, 0.1444, 0.9131], ["O", 0.9396, 0.4762, 0.4586], ["O", 0.736, 0.2212, 0.8941], ["Zr", 0.6905, 0.8349, 0.9333], ["Zr", 0.6552, 0.3887, 0.5807], ["Zr", 0.3901, 0.9947, 0.7715], ["O", 0.3676, 0.4555, 0.6618], ["O", 0.0637, 0.9989, 0.8862], ["O", 0.0617, 0.5729, 0.6185]]}, "definitions": "The barrier for holes is the channel's valence edge less the insulator's, and that for electrons is the insulator's conduction edge less the channel's. By our own rule, the glass's valence edge passes over one filled level for every 20 anions, which in oxides usually puts it 0.2 to 0.7 eV under the highest, and with nitrogen can put it further. Its conduction edge passes over up to as many empty levels that are spread over fewer than ten atoms.", "run_times": ["r²SCAN and HSE06 on the channel's crystal in our DFT code (8 atoms): 26 s on 16 vCPUs (Intel Xeon).", "melt, quench and vibrations of the glass with PET-MAD, 6 runs (102 atoms): 1,764 to 1,959 s each on 4 vCPUs (AMD EPYC).", "r²SCAN relaxation of the glass in our DFT code, 6 runs (102 atoms): 129 to 312 s each on 16 vCPUs (AMD EPYC, Intel Xeon).", "levels of the glass in our DFT code, once with HSE06 and twice with dielectric-dependent PBE0, 6 runs (102 atoms): 191 to 314 s each on 16 vCPUs (AMD EPYC, Intel Xeon).", "melt and quench of the insulator on the channel with PET-MAD, 4 runs (224 atoms): 877 to 1,184 s each on 16 vCPUs (AMD EPYC).", "r²SCAN dynamics of the stack in our DFT code, 156 runs (224 atoms): 461 to 2,457 s each on 16 vCPUs (AMD EPYC, Intel Xeon).", "r²SCAN relaxation of the stack in our DFT code, 8 runs (224 atoms): 127 to 211 s each on 16 vCPUs (AMD EPYC)."]}